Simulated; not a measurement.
{"formula": "Ba3RhAu2", "space_group": "Pnma", "property": "plasma frequency and Fermi velocity", "method": {"name": "r²SCAN", "program": "The DFT code and BoltzTraP2 26.3.1", "known_error": "In our tests on 28 metals, its plasma frequencies missed the measured ones by 13% in the median and were mostly too high, most of all in the magnets Fe and FeSn, at 1.7 and 2.6 times the measured."}, "notes": ["BoltzTraP2 interpolated the bands from 2432 irreducible k-points. The sums over the Fermi surface are at 300 K, without spin–orbit coupling. The plasma frequency is Drude's, unscreened. All electrons are taken to have one mean free path λ, which isn't calculated. Correlations that make electrons heavier are left out."], "structure": {"cell": {"a": 13.059, "b": 4.597, "c": 12.964}, "sites": [["Ba", "4c", 0.0475, 0.25, 0.1283], ["Ba", "4c", 0.2302, 0.25, 0.7956], ["Ba", "4c", 0.3844, 0.25, 0.0517], ["Rh", "4c", 0.1309, 0.25, 0.3695], ["Au", "4c", 0.3051, 0.25, 0.4913], ["Au", "4c", 0.4848, 0.25, 0.8113]], "relaxed_in": "r²SCAN", "starting_structure": "a calculated one from the Alexandria database"}, "values": {"plasma_frequency_eV": 1.51, "rms_fermi_velocity_1e5_m_per_s": 2.26, "resistivity_times_mean_free_path_1e-16_ohm_m2": 52.3, "lowest_plasma_frequency_eV": 1.48, "highest_plasma_frequency_eV": 1.56, "resistivity_times_mean_free_path_along_best_axis_1e-16_ohm_m2": 51.5, "resistivity_times_mean_free_path_along_worst_axis_1e-16_ohm_m2": 52.7}, "ground_state": {"method": "r²SCAN", "program": "dft", "energy_above_hull_meV_per_atom": 10, "magnetic_order": "none"}, "notes_on_the_results": {"notes": ["The plasma frequency is 1.56 eV along b, 1.49 along c and 1.48 along a, with a root mean square of 1.51. On their own k-mesh, these sums have 0.55 states per eV and atom at the Fermi level.", "The resistivity times λ is 51.5 × 10⁻¹⁶ Ω m² along b, 52.7 along a and 52.7 along c, with a harmonic mean of 52.3."]}, "run_times": {"this_property": ["r²SCAN single point with band energies, 16 runs (24 atoms, 81 k-points): from 46 s (bands at 24 k-points) to 6.6 min (bands at 486 k-points) on 16 vCPUs (Intel Xeon), summing to 60 min.", "BoltzTraP2, band interpolation and Boltzmann transport, 6 runs (24 atoms, 10 bands): from 2 s (24 irreducible k-points) to 37 s (2,432 irreducible k-points) on 4 vCPUs (AMD EPYC), summing to 57 s.", "Together these used 16 vCPU-hours."]}}